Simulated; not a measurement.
{"formula": "Sr5P8", "space_group": "C2/m", "property": "point defect", "of": {"defect": "As on P's site", "site": ["P", "4i", 0.2891, 0, 0.7391]}, "method": {"name": "r²SCAN+rVV10 supercell at one k-point, searched from several starting structures in PBEsol, corrected for its size, and set against HSE06's band edges", "program": "VASP 6.6.1, with our DFT code for the band edges and the permittivity, and pydefect 0.10.1 for the correction"}, "notes": ["Charges from +2 to −2 were calculated, in a supercell of 52 atoms whose images lie 11.4 Å apart. There, at one mean-value k-point, away from Γ, VASP relaxed 16 defect structures with PBEsol, and then, with r²SCAN+rVV10, the best at each charge that the defect held. A relaxation stops, often at its first step in the second functional, once it is predicted to gain under 4 meV more in the first or 8 meV in the second, and that gain is counted. One that runs out of steps may have up to 50 meV left. The size correction (after Kumagai and Oba) uses a static permittivity of 14 to 23 by axis. Of three sites it is on the one that is lowest at a charge of 0, by 0.01 and 0.30 eV in PBEsol. Its other charges were started only there, and on another site its levels may differ.", "The remaining notes are on the crystal's structure and ground state.", "The gap in r²SCAN+rVV10 is typically 20 to 30% too narrow, by our tests."], "values": {"host_band_gap_eV": 1.87, "stable_charges": [0], "transition_levels": [], "formation_energy_with_fermi_level_at_valence_band_top_eV": {"+2": 0.72, "+1": 0.29, "0": 0.03, "-1": 2.14, "-2": 4.4}, "formation_energy_with_fermi_level_in_mid_gap_eV": 0.03, "growth_for_these_energies": {"favours_the_defect": "most", "chemical_potentials_from_elements_at_0_K_eV": {"As": -0.3, "P": -0.29}, "in_equilibrium_with": ["solid Sr₃P₄ from the Materials Project", "solid Sr₃As₄ from the Materials Project"]}}, "structure": {"cell": {"a": 7.219, "b": 12.406, "c": 7.826, "beta": 108.19}, "sites": [["Sr", "2a", 0, 0, 0], ["Sr", "4g", 0, 0.3234, 0], ["Sr", "4h", 0, 0.1651, 0.5], ["P", "4i", 0.2891, 0, 0.7391], ["P", "4i", 0.4481, 0, 0.3393], ["P", "8j", 0.2245, 0.3527, 0.7352]], "relaxed_in": "r²SCAN+rVV10", "starting_structure": "a calculated one, made by putting other elements into a structure from the Materials Project or the Crystallography Open Database and relaxing it with the learned potential PET-OMat"}, "ground_state": {"method": "r²SCAN+rVV10", "program": "our DFT code", "energy_above_hull_meV_per_atom": 5, "magnetic_order": "none"}, "notes_on_the_results": {"notes": ["Aligned by the mean electrostatic potential, HSE06's valence-band top lies 0.32 eV below r²SCAN+rVV10's, and its conduction-band bottom 0.14 eV above r²SCAN+rVV10's, whose gap is 1.41 eV with the supercell's settings. Unless it is said below, a deep level stays put while those edges move, so its depth changes by that edge's shift.", "The defect is neutral at every Fermi level, with no level in the gap. No positive state was found to be stable in the gap (though the crossing (+1/0) lies only 0.26 eV inside the valence band). No negative state was found to be stable in the gap (though the crossing (0/−1) lies only 0.25 eV inside the conduction band).", "At a charge of 0, it has 1 P at 2.29 Å, where P had 1 P at 2.17 Å.", "These energies put the crystal 5 meV per atom above its competing phases of other formulas, which is within the functional's error, so it is taken as level with them, which narrows the chemical potentials' range or fixes them.", "At a charge of +2, +1, −1 and −2, where it isn't stable, the last carriers may be the band's own, which only so small a cell holds near the defect. An electron that might trap itself beside it wasn't sought. Only the nearest neighbours are listed, so longer bonds may be left out."], "on_the_method": {"known_error": "This sort of defect wasn't checked systematically, but donors' levels deeper than 0.1 eV were 0.4 eV from measured ones on average, and anion vacancies' 0.6 eV; formation energies were 0.5 eV off for Schottky and Frenkel pairs, nearly all in halides, and a like calculation of neutral oxygen vacancies was 0.8 eV off."}}, "run_times": {"this_property": ["Our DFT code, r²SCAN single point, 2 runs (13 atoms): 5 s (30 k-points) and 23 s (120 k-points) on 4 vCPUs (AMD EPYC).", "Our DFT code, r²SCAN single point with band energies, 2 runs (13 atoms, 30 k-points): 6 s (bands at 46 k-points) and 10 s (bands at 78 k-points) on 16 vCPUs (AMD EPYC).", "Our DFT code, r²SCAN single point with band energies, 2 runs (13 atoms, 30 k-points): 13 s (bands at 10 k-points) and 14 s (bands at 30 k-points) on 4 vCPUs (AMD EPYC).", "Our DFT code, HSE06 single point with band energies (13 atoms, 48 k-points, bands at 6 k-points): 2.8 min on 16 vCPUs (AMD EPYC).", "Our DFT code, r²SCAN single point with band energies (13 atoms, 63 k-points, bands at 4 k-points): 12 s on 4 vCPUs (Intel Xeon).", "Our DFT code, r²SCAN DFPT Γ-point phonons, permittivity and Born charges with their ground state (13 atoms, 84 k-points, further k-points of its own for the field's response): 74 s on 16 vCPUs (AMD EPYC).", "pydefect, finite-size charge corrections, 29 runs: 2 to 4 s each on 4 vCPUs (Intel Xeon), summing to 68 s.", "Its runs, timed or not, include those on the perfect crystal, and any on an element, but not those behind its hull of competing phases."]}}